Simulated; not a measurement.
{"formula": "Y2RhPt3Ga4", "space_group": "P-4m2", "property": "Bader charges", "method": {"name": "r²SCAN, with Bader's analysis of the density", "program": "our DFT code", "known_error": "In our tests on over 100 crystals, our DFT code's and VASP's mean charges of an element differed by 0.01 e in the median, and by about 0.3 e at most, in perchlorates, where our DFT code's match a calculation with all the electrons."}, "notes": ["Sites are numbered by element in the order of the structure's list, and are given only where an element's atoms differ by 0.05 e or more.", "A Bader charge is not an oxidation state: in a salt it's usually smaller, and in an alloy it also counts how the atoms share the space.", "Our own script averages the atoms' charges, and gives any maximum of the density on a bond between two like atoms of a non-metal or metalloid to those atoms.", "Electrons between the atoms, as in an electride, count as an atom's unless the density has a maximum there.", "The values leave out spin–orbit coupling."], "structure": {"cell": {"a": 4.163, "c": 10.476}, "sites": [["Y", "2g", 0, 0.5, 0.2459], ["Rh", "1a", 0, 0, 0], ["Pt", "1b", 0.5, 0.5, 0], ["Pt", "2g", 0, 0.5, 0.6378], ["Ga", "1c", 0.5, 0.5, 0.5], ["Ga", "1d", 0, 0, 0.5], ["Ga", "2g", 0, 0.5, 0.8713]], "relaxed_in": "r²SCAN", "starting_structure": "a calculated one from the Alexandria database"}, "values": {"mean_charges_e": {"Y": 1.86, "Rh": -0.72, "Pt": -1.54, "Ga": 0.41}, "charges_of_unlike_sites_e": {"Pt1": -1.2, "Pt2": -1.71, "Ga1": 0.48, "Ga2": 0.47, "Ga3": 0.34}, "mean_basin_volumes_Å3": {"Y": 15.6, "Rh": 19.7, "Pt": 25.0, "Ga": 13.9}}, "ground_state": {"method": "r²SCAN", "program": "our DFT code", "energy_above_hull_meV_per_atom": 11, "magnetic_order": "none"}, "run_times": {"this_property": ["Our DFT code, r²SCAN single point with Bader charges (10 atoms, 486 k-points): 50 s on 4 vCPUs (AMD EPYC)."]}}